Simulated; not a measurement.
{"formula": "ZrNi2Si2", "space_group": "I4/mmm", "property": "shifts of the vibrations at Γ with pressure", "method": {"name": "harmonic modes at Γ, from force constants by perturbation theory in r²SCAN, in cells with 2% less and more volume, with the shape and atoms relaxed", "program": "The DFT code, with our own scripts for the modes and their slopes", "known_error": "In our only test on a metal, Sb, the slope was nearly twice the measured one, while in 14 insulators without moments, half of 62 measured slopes, all under 10 cm⁻¹ per GPa, were met within 0.4."}, "notes": ["A Grüneisen parameter is −d ln ν/d ln V, and a slope is that times the frequency over the bulk modulus, both at zero pressure and 0 K.", "In our tests, two codes' Grüneisen parameters differed by up to 0.15 for lines above 170 cm⁻¹, and mostly by up to 0.4 for those from 90 to 150, and none under 90 was compared. For a line near 90 cm⁻¹ that pressure softens fast, they were −5.9 and −4.4.", "In our tests on 20 non-magnetic metals in r²SCAN, 1.5 times the k-points along each axis changed the highest line's Grüneisen parameter by 3% or less in 18, and by 10 and 14% in the other two.", "The k-points can move a metal's low modes far: in our tests a denser mesh raised one by half in one metal, and made a large imaginary one real in another."], "caution": "Some of these results are doubtful; see the notes after them.", "structure": {"cell": {"a": 3.752, "c": 9.636}, "sites": [["Zr", "2a", 0, 0, 0], ["Ni", "4d", 0, 0.5, 0.25], ["Si", "4e", 0, 0, 0.3792]], "relaxed_in": "r²SCAN", "starting_structure": "a measured one from the Crystallography Open Database"}, "values": {"highest_mode_slope_cm-1_per_GPa": 5.1, "highest_mode_gruneisen_parameter": 1.89, "least_gruneisen_parameter_of_modes_from_50_cm-1": 1.52, "modes": [{"frequency_cm-1": 169, "symmetry": "Eu", "allowed_in": "infrared", "gruneisen_parameter": 2.4, "slope_cm-1_per_GPa": 2.2, "kinetic_energy_and_motion": "Zr 63%, Ni 35%"}, {"frequency_cm-1": 176, "symmetry": "A2u", "allowed_in": "infrared", "gruneisen_parameter": 2.34, "slope_cm-1_per_GPa": 2.3, "kinetic_energy_and_motion": "Zr 65%, Ni 25%"}, {"frequency_cm-1": 179, "symmetry": "B1g", "allowed_in": "Raman", "gruneisen_parameter": 1.99, "slope_cm-1_per_GPa": 1.9, "kinetic_energy_and_motion": "Ni 100%"}, {"frequency_cm-1": 192, "symmetry": "Eg", "allowed_in": "Raman", "gruneisen_parameter": 1.85, "slope_cm-1_per_GPa": 1.9, "kinetic_energy_and_motion": "Ni 73%, Si 27%"}, {"frequency_cm-1": 349, "symmetry": "A2u", "allowed_in": "infrared", "gruneisen_parameter": 1.55, "slope_cm-1_per_GPa": 3.0, "kinetic_energy_and_motion": "Si 70%, Ni 30%; stretches Ni–Si"}, {"frequency_cm-1": 385, "symmetry": "Eu", "allowed_in": "infrared", "gruneisen_parameter": 1.56, "slope_cm-1_per_GPa": 3.3, "kinetic_energy_and_motion": "Si 76%, Ni 21%; stretches Ni–Si"}, {"frequency_cm-1": 388, "symmetry": "Eg", "allowed_in": "Raman", "gruneisen_parameter": 1.52, "slope_cm-1_per_GPa": 3.2, "kinetic_energy_and_motion": "Si 73%, Ni 27%; stretches Ni–Si"}, {"frequency_cm-1": 493, "symmetry": "A1g", "allowed_in": "Raman", "gruneisen_parameter": 1.89, "slope_cm-1_per_GPa": 5.1, "kinetic_energy_and_motion": "Si 100%; stretches Si–Si and Ni–Si"}], "bulk_modulus_GPa": 183, "percent_change_of_axes_for_1_percent_of_volume": {"a": 0.38, "c": 0.24}}, "ground_state": {"method": "r²SCAN", "program": "dft", "energy_above_hull_meV_per_atom": 0, "magnetic_order": "none"}, "notes_on_the_results": {"notes": ["If it's really a metal, free electrons largely hide the infrared lines.", "A separate calculation of its harmonic spectrum, by frozen waves, found no imaginary mode at its own wavevectors."]}, "run_times": {"this_property": ["r²SCAN relaxation in a fixed cell, 5 runs (5 atoms, 1,600 k-points): from 8 s (1 step) to 18 s (3 steps) on 4 vCPUs, summing to 66 s.", "r²SCAN DFPT Γ-point phonons with their ground state, 3 runs (5 atoms, 1,600 k-points): 6.5 to 8.9 min each on 4 vCPUs, summing to 24 min.", "Together these used 1.7 vCPU-hours."]}}